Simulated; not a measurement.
{"formula": "SrSiO3", "space_group": "P2_1/c", "property": "large polarons", "method": {"name": "r²SCAN, by Fröhlich's model and Feynman's solution of it, from the band masses, the Born charges and the vibrations at Γ", "program": "dft", "known_error": "In our tests on six simple semiconductors and halides, the electrons' coupling lay within 20% of the value that follows from measurements in five (listed by Devreese, arXiv:cond-mat/0004497) and was half of it in CuCl (whose measured phonon we took from memory), and holes, edges of d or f bands and compounds of Pb, Bi or Po weren't tested."}, "notes": ["Masses are in electron masses, at the polar phonons' energy from each band edge, and α is the Fröhlich coupling. The model leaves out short-range forces, which can trap a carrier whatever its α.", "Here k is in the reciprocal vectors of the cell that is given.", "The remaining notes are on the crystal's structure and ground state.", "The measured crystal that matches it was made under high pressure, and may be only metastable at normal pressure.", "A real form can lie above another if it is made at high pressure or temperature. DFT can also misrank two forms, as r²SCAN puts rutile above anatase, and hcp Co above bcc.", "The gap in r²SCAN is typically 20 to 30% too narrow, by our tests."], "caution": "The crystal's structure or ground state is in some doubt; see the notes after the results.", "structure": {"cell": {"a": 7.476, "b": 6.079, "c": 13.487, "beta": 117}, "sites": [["Sr", "4e", 0.2151, 0.0994, 0.1256], ["Sr", "4e", 0.2565, 0.5907, 0.3404], ["Si", "4e", 0.1586, 0.0881, 0.4081], ["Si", "4e", 0.4505, 0.6498, 0.1183], ["O", "4e", 0.0122, 0.6163, 0.8529], ["O", "4e", 0.0564, 0.176, 0.8997], ["O", "4e", 0.3072, 0.0898, 0.3441], ["O", "4e", 0.318, 0.0596, 0.5422], ["O", "4e", 0.3979, 0.629, 0.5471], ["O", "4e", 0.4333, 0.6737, 0.2312]], "relaxed_in": "r²SCAN", "starting_structure": "a measured one from the Crystallography Open Database"}, "values": {"electron_frohlich_coupling": 2.72, "electron_polaron_binding_meV": 149, "electron_polaron_mass_m_e": 0.78, "hole_frohlich_coupling": null, "hole_polaron_binding_meV": null, "hole_polaron_mass_m_e": null, "mean_longitudinal_polar_phonon_meV": 53}, "ground_state": {"method": "r²SCAN", "program": "dft", "energy_above_hull_meV_per_atom": 26, "magnetic_order": "none"}, "notes_on_the_results": {"notes": ["ε∞ is 2.83 and ε₀ is 9.00, and 1/ε∞ − 1/ε₀, as a mean over directions, is 0.241. The longitudinal polar modes that screen most lie between 24 and 135 meV. One mean stands for them only roughly.", "Electrons, at Γ: the conductivity mass is 0.44, and α uses ⟨√m⟩² = 0.44. Summed over the polar modes, α is 2.72, and with a mean phonon of 53 meV the length √(ħ/2mω) is 12.8 Å. The polaron is bound by 149 meV, and its mass is 0.78.", "Holes, at the zone-boundary point k = (0.5, 0, 0): the conductivity mass is 9.4, and α uses ⟨√m⟩² = 11, over 2 bands. Summed over the polar modes, α is 13.16, and with a mean phonon of 54 meV the length √(ħ/2mω) is 2.6 Å. The polaron is bound by 1140 meV, and its mass is 7800. With the band's anisotropy, the coupling adds to the polaron's mass, to first order, as α = 19.93 would in a round band. The bands' mixing, which is left out, would make the polaron heavier. By direction and band, the masses run from about 2.1 to 140 or more, so one mass stands for them only roughly. The polaron's binding and mass are unsure, since so strongly coupled a carrier may well trap itself and hop, which a large polaron's model doesn't describe. Many carriers would lie further from the edge than the band was followed, so the conductivity mass and the polaron's mass are rough. None of these numbers for the holes counts as a value, since in some directions their band turns back short of the energy at which its mass is fitted, so that the fitted masses jump from one direction to the next.", "Each band within 0.12 eV of an edge is calculated out to 0.4 Å⁻¹ from it, and interpolated smoothly between the calculated directions. The conductivity mass is from the carriers' mean squared speed in those bands, by Boltzmann's weights. Their kT is set to two fifths of the phonons' energy, so that a parabolic band's current would be carried at that energy.", "For the coupling and the range of masses, a band is taken as a parabola in each direction, which understates α and the polaron's mass where it flattens further out. Where it doesn't reach the phonons' energy, the parabola is fitted where it comes nearest to that, and is rough. In the coupling, a split-off band counts by its Boltzmann factor at 300 K, or is left out if it's over 0.04 eV away and flat in some direction. A polaron's mass is the conductivity mass times the factor that Feynman's whole solution gives for the ellipsoid that best fits its band.", "The remaining notes are on the crystal's structure and ground state.", "The crystal lies 26 meV per atom above another structure of this formula, a measured one (COD 2006166) in space group C2/c."]}, "run_times": {"this_property": ["r²SCAN DFPT Γ-point phonons, permittivity and Born charges with their ground state (40 atoms, 18 k-points, further k-points of its own for the field's response): 2.2 min on 16 vCPUs (AMD EPYC).", "r²SCAN single point with band energies, 2 runs (40 atoms, 18 k-points, bands at 105 k-points): 28 to 37 s each on 16 vCPUs (AMD EPYC).", "Together these used 52 vCPU-minutes."]}}